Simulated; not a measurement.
{"formula": "Li8N2Se", "space_group": "I4_1md", "property": "Raman spectrum", "method": {"name": "harmonic modes at Γ, from force constants, Born charges and Raman tensors by perturbation theory in r²SCAN, with Placzek's formula for a powder's areas at 532 nm and 300 K, off resonance", "program": "The DFT code, with our own scripts for the modes, their symmetries and their areas", "known_error": "In our tests on 40 insulators, half of 110 measured Raman lines were met within 1.4%, and nine in ten within 7%; the line of largest area was the one that is measured strongest in 8 of 10 crystals (whose spectra we took from memory), and no efficiency was set against a measured one."}, "notes": ["Strongest means of largest area. Widths aren't calculated, and a narrow line may stand taller.", "Only a few kinds of bond are examined in naming a mode's motion, so it may also stretch others.", "Stability away from Γ wasn't calculated.", "The remaining notes are on the crystal's structure and ground state.", "The gap in r²SCAN is typically 20 to 30% too narrow, by our tests."], "caution": "Some of these results are doubtful; see the notes after them.", "structure": {"cell": {"a": 7.02, "c": 9.897}, "sites": [["Li", "4a", 0, 0, 0], ["Li", "4a", 0, 0, 0.4229], ["Li", "8b", 0, 0.1533, 0.1935], ["Li", "16c", 0.1881, 0.2353, 0.5584], ["N", "8b", 0, 0.2685, 0.3841], ["Se", "4a", 0, 0, 0.7349]], "relaxed_in": "r²SCAN", "starting_structure": "a calculated one from the Materials Project"}, "values": {"lines_allowed_by_symmetry": 41, "strongest_line_cm-1": 596, "strongest_line_percent_of_area": 20, "strongest_line_efficiency_1e-9_per_cm_per_sr": 200, "total_efficiency_1e-9_per_cm_per_sr": 1000, "lines": [{"frequency_cm-1": 86, "symmetry": "E", "area_percent_of_strongest": 2, "kinetic_energy_and_motion": "Se 72%, Li 23%"}, {"frequency_cm-1": 105, "symmetry": "E", "area_percent_of_strongest": 35, "kinetic_energy_and_motion": "Li 56%, Se 41%"}, {"frequency_cm-1": 113, "symmetry": "E", "area_percent_of_strongest": 46, "kinetic_energy_and_motion": "Li 65%, Se 28%"}, {"frequency_cm-1": 120, "symmetry": "B1", "area_percent_of_strongest": 2, "kinetic_energy_and_motion": "Se 99%"}, {"frequency_cm-1": 121, "symmetry": "A1", "area_percent_of_strongest": 2, "kinetic_energy_and_motion": "Se 46%, Li 45%"}, {"frequency_cm-1": 184, "symmetry": "B2", "area_percent_of_strongest": 3, "kinetic_energy_and_motion": "Li 86%"}, {"frequency_cm-1": 189, "symmetry": "B1", "area_percent_of_strongest": "<1", "kinetic_energy_and_motion": "Li 97%"}, {"frequency_cm-1": 191, "symmetry": "E", "area_percent_of_strongest": 10, "kinetic_energy_and_motion": "Li 92%"}, {"frequency_cm-1": 222, "symmetry": "E", "area_percent_of_strongest": 1, "kinetic_energy_and_motion": "Li 78%, N 20%"}, {"frequency_cm-1": 249, "symmetry": "A1", "area_percent_of_strongest": 18, "kinetic_energy_and_motion": "Li 81%"}, {"frequency_cm-1": 255, "symmetry": "B2", "area_percent_of_strongest": 30, "kinetic_energy_and_motion": "Li 68%, N 32%"}, {"frequency_cm-1": 270, "symmetry": "E", "area_percent_of_strongest": 9, "kinetic_energy_and_motion": "Li 95%"}, {"frequency_cm-1": 300, "symmetry": "B1", "area_percent_of_strongest": "<1", "kinetic_energy_and_motion": "Li 88%"}, {"frequency_cm-1": 307, "symmetry": "A1", "area_percent_of_strongest": 6, "kinetic_energy_and_motion": "Li 98%"}, {"frequency_cm-1": 309, "symmetry": "E", "area_percent_of_strongest": 5, "kinetic_energy_and_motion": "Li 63%, N 37%"}, {"frequency_cm-1": 350, "symmetry": "E", "area_percent_of_strongest": 13, "kinetic_energy_and_motion": "Li 54%, N 46%"}, {"frequency_cm-1": 356, "symmetry": "A1", "area_percent_of_strongest": 31, "kinetic_energy_and_motion": "Li 78%, N 22%; stretches Li–N"}, {"frequency_cm-1": 372, "symmetry": "B1", "area_percent_of_strongest": 19, "kinetic_energy_and_motion": "Li 54%, N 46%; stretches Li–N"}, {"frequency_cm-1": 380, "symmetry": "E", "area_percent_of_strongest": 5, "kinetic_energy_and_motion": "Li 85%; stretches Li–N"}, {"frequency_cm-1": 388, "symmetry": "B2", "area_percent_of_strongest": 3, "kinetic_energy_and_motion": "N 53%, Li 47%; stretches Li–N"}, {"frequency_cm-1": 394, "symmetry": "E", "area_percent_of_strongest": 10, "kinetic_energy_and_motion": "Li 92%"}, {"frequency_cm-1": 403, "symmetry": "A1", "area_percent_of_strongest": 15, "kinetic_energy_and_motion": "Li 58%, N 42%"}, {"frequency_cm-1": 416, "symmetry": "E", "area_percent_of_strongest": 27, "kinetic_energy_and_motion": "Li 72%, N 28%"}, {"frequency_cm-1": 420, "symmetry": "A1", "area_percent_of_strongest": 4, "kinetic_energy_and_motion": "Li 80%, N 20%; stretches Li–N"}, {"frequency_cm-1": 443, "symmetry": "B1", "area_percent_of_strongest": 6, "kinetic_energy_and_motion": "Li 83%, N 17%; stretches Li–N"}, {"frequency_cm-1": 455, "symmetry": "E", "area_percent_of_strongest": 10, "kinetic_energy_and_motion": "Li 60%, N 40%; stretches Li–N"}, {"frequency_cm-1": 463, "symmetry": "E", "area_percent_of_strongest": 8, "kinetic_energy_and_motion": "Li 95%"}, {"frequency_cm-1": 465, "symmetry": "B2", "area_percent_of_strongest": 22, "kinetic_energy_and_motion": "Li 100%"}, {"frequency_cm-1": 473, "symmetry": "B1", "area_percent_of_strongest": 1, "kinetic_energy_and_motion": "Li 81%, N 19%"}, {"frequency_cm-1": 509, "symmetry": "B1", "area_percent_of_strongest": "<1", "kinetic_energy_and_motion": "Li 87%"}, {"frequency_cm-1": 510, "symmetry": "E", "area_percent_of_strongest": 4, "kinetic_energy_and_motion": "Li 62%, N 38%"}, {"frequency_cm-1": 550, "symmetry": "A1", "area_percent_of_strongest": 2, "kinetic_energy_and_motion": "N 67%, Li 32%"}, {"frequency_cm-1": 552, "symmetry": "B1", "area_percent_of_strongest": 7, "kinetic_energy_and_motion": "Li 85%, N 15%"}, {"frequency_cm-1": 563, "symmetry": "E", "area_percent_of_strongest": 1, "kinetic_energy_and_motion": "Li 95%; stretches Li–N"}, {"frequency_cm-1": 584, "symmetry": "B2", "area_percent_of_strongest": "<1", "kinetic_energy_and_motion": "Li 100%; stretches Li–N"}, {"frequency_cm-1": 592, "symmetry": "B1", "area_percent_of_strongest": "<1", "kinetic_energy_and_motion": "N 76%, Li 24%"}, {"frequency_cm-1": 596, "symmetry": "A1", "area_percent_of_strongest": 100, "kinetic_energy_and_motion": "Li 96%"}, {"frequency_cm-1": 639, "symmetry": "E", "area_percent_of_strongest": "<1", "kinetic_energy_and_motion": "Li 93%; stretches Li–N"}, {"frequency_cm-1": 657, "symmetry": "A1", "area_percent_of_strongest": 37, "kinetic_energy_and_motion": "Li 97%; stretches Li–N"}, {"frequency_cm-1": 670, "symmetry": "B1", "area_percent_of_strongest": "<1", "kinetic_energy_and_motion": "Li 99%; stretches Li–N"}, {"frequency_cm-1": 698, "symmetry": "E", "area_percent_of_strongest": 6, "kinetic_energy_and_motion": "Li 86%; stretches Li–N"}], "optical_modes_by_where_symmetry_allows_them": {"Raman": "10B1 + 5B2", "Raman and infrared": "9A1 + 17E", "neither Raman nor infrared": "5A2"}, "mean_electronic_permittivity": 4.97}, "ground_state": {"method": "r²SCAN", "program": "dft", "energy_above_hull_meV_per_atom": 0, "magnetic_order": "none"}, "notes_on_the_results": {"notes": ["In the vibration at 596 cm⁻¹, with the largest move of an atom taken as 0.1 Å, the first-order changes of length include −0.01 to +0.06 Å for Li–N (1.92 to 2.18 Å long, and changing most at 2.05) and −0.10 to −0.03 Å for Li–Se (2.62 to 3.09 Å long, and changing most at 3.09).", "For the three strongest lines, the sites with at least 15% of the kinetic energy are: Li4 (38%), Li3 (34%) and Li2 (23%) in the A1 line at 596 cm⁻¹; Li3 (36%) and Se (28%) in the E line at 113 cm⁻¹; Li3 (76%) and Li1 (20%) in the A1 line at 657 cm⁻¹. An element's sites are numbered in the structure's order.", "With a least direct gap of only 2.55 eV in r²SCAN, the Raman strengths are rough, and in our test a gap of 1.2 eV gave ZnO the wrong strongest line. They grow fast as a gap narrows, so any error in the gap shows in them, and a laser of 2.33 eV that is near the real gap, or above it, gives other strengths, by resonance.", "Polar modes are given at their transverse frequencies, with only the Raman area that is scattered within about 15 cm⁻¹ of those. Their longitudinal and oblique waves scatter at other frequencies, up to 713 cm⁻¹, and are left out of the lines, the total and the shares."]}, "run_times": {"this_property": ["r²SCAN DFPT Γ-point phonons, permittivity and Born charges with their ground state (22 atoms, 75 k-points, further k-points of its own for the field's response): 41 s on 16 vCPUs (AMD EPYC).", "r²SCAN DFPT Raman tensors and χ⁽²⁾ with their ground state (22 atoms, 4×4×4 k-mesh, further k-points of its own for the field's response): 70 s on 16 vCPUs (AMD EPYC).", "Together these used 30 vCPU-minutes."]}}